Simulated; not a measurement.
{"formula": "AgIn2Po3I", "space_group": "Cm", "property": "relaxed structure and formation energy", "method": {"name": "r²SCAN+rVV10", "program": "our DFT code", "known_error": "On compounds with a large volume per atom in our tests, it missed measured formation enthalpies by 0.06 eV per atom and volumes by 1.7% on average."}, "notes": ["A learned potential took the relaxation's first steps, and DFT finished it. No distortion of lower symmetry was looked for, except any that an order of spins or orbitals brings, so the crystal may be unstable against one.", "The hull is built from a list of measured and predicted phases of these elements, in the same method. Most of those were relaxed by a learned potential and then loosely by DFT, which in a few left the potential's cell as it was.", "In our tests the cohesive energies of 22 transition metals missed by 0.4 eV per atom on average, and a compound carries its elements' errors in proportion.", "Without spin–orbit coupling, which lowers free atoms of Tl, Pb, Bi and Po, the cohesive energy is too high.", "The density takes Po's mass number as 209.", "A label such as In1 counts that element's sites, in the structure's order.", "Our list of phases has no other structure of this formula, so none was compared.", "Nearly all the compounds of Po from which the hull is built are copies of like elements' compounds, so a missing competing phase is likelier than usual.", "Polonium has no stable isotope, so this crystal is radioactive.", "Without spin–orbit coupling, the gap in r²SCAN+rVV10 of a compound of Pb, Bi or Po can be far wider than the real one, as it is in PbTe and Bi₂Te₃.", "With spin–orbit coupling a gap in r²SCAN+rVV10 is usually too narrow, so it needn't be nearer the real one than the gap without."], "caution": "Some of these results are doubtful; see the notes after them.", "structure": {"cell": {"a": 14.958, "b": 4.553, "c": 8.01, "beta": 100.96}, "sites": [["Ag", "2a", 0, 0, 0], ["In", "2a", 0.2445, 0, 0.6882], ["In", "2a", 0.4842, 0, 0.4591], ["Po", "2a", 0.4383, 0, 0.7922], ["Po", "2a", 0.6806, 0, 0.467], ["Po", "2a", 0.9032, 0, 0.2662], ["I", "2a", 0.1902, 0, 0.0052]], "relaxed_in": "r²SCAN+rVV10", "before_relaxation": {"source": "a guess, made by putting other elements into another crystal's structure, with its cell estimated from like compounds, by learned potentials and a fit to DFT's volumes", "space_group": "Cm", "cell": {"a": 15.149, "b": 4.565, "c": 8.151, "beta": 98.69}, "sites": [["Ag", "2a", 0, 0, 0], ["In", "2a", 0.246, 0, 0.718], ["In", "2a", 0.4907, 0, 0.4735], ["Po", "2a", 0.4371, 0, 0.7989], ["Po", "2a", 0.6854, 0, 0.5075], ["Po", "2a", 0.9145, 0, 0.2884], ["I", "2a", 0.1903, 0, 0.0335]]}}, "values": {"formation_energy_eV_per_atom": -0.255, "energy_above_hull_meV_per_atom": 41, "cohesive_energy_eV_per_atom": 2.72, "band_gap_eV": 0.26, "gap_is_direct": true, "least_direct_gap_eV": 0.26, "density_g_per_cm3": 6.77, "volume_Å3_per_atom": 38.25, "magnetic_order": "none", "formation_energy_with_spin_orbit_eV_per_atom": -0.199, "band_gap_with_spin_orbit_eV": 0.0, "states_at_fermi_level_with_spin_orbit_per_eV_per_atom": 0.004, "dimensions_of_bonding": 3, "is_polar": true, "nearest_neighbours_Å": {"Ag–Po": 2.8, "In–I": 2.81, "In–Po": 2.86}, "neighbours": {"Ag": "3 Po (1 at 2.80 and 2 at 2.87 Å) and 1 I at 2.84 Å", "In1": "1 I at 2.81 Å and 3 Po (1 at 2.86 and 2 at 2.93 Å)", "In2": "4 Po (1 at 2.88, 2 at 2.89 and 1 at 2.93 Å) [tetrahedron, angles 104 to 113°]", "Po1": "2 In at 2.86 and 2.88 Å and 2 Ag at 2.87 Å", "Po2": "3 In at 2.93 Å", "Po3": "1 Ag at 2.80 Å and 2 In at 2.89 Å", "I": "1 In at 2.81 Å and 1 Ag at 2.84 Å (In–I–Ag 117°)"}, "shortest_distances_of_other_pairs_Å": {"Po–Po": 3.96}, "lowest_mixture_of_other_formulas": [{"formula": "InPoI", "space_group": "P2_1/c", "share_of_atoms": 0.357, "formation_energy_eV_per_atom": -0.454, "structure_is_by_analogy": true}, {"formula": "In2Po5", "space_group": "C2/m", "share_of_atoms": 0.333, "formation_energy_eV_per_atom": -0.21, "structure_is_by_analogy": true}, {"formula": "In3Po3I", "space_group": "Pnma", "share_of_atoms": 0.167, "formation_energy_eV_per_atom": -0.385, "structure_is_by_analogy": true}, {"formula": "Ag", "share_of_atoms": 0.143}], "energy_above_that_mixture_meV_per_atom": 41}, "notes_on_the_results": {"notes": ["The values with spin–orbit coupling rest on a further run, with no atom moved. All the others leave it out. In our tests on six compounds, our DFT code and VASP differed by 0.01 eV per atom on average in the coupling's effect on the formation energy. The states at the Fermi level that it has with the coupling are averaged over about 0.1 eV, and the mesh of k-points doesn't resolve so few.", "With a gap as narrow as this crystal's, r²SCAN+rVV10 can put the wrong valley lowest, as it does in Ge.", "The formation energy is relative to fcc Ag, fcc In, simple cubic Po and solid I₂.", "The relaxed crystal is itself among the listed phases, one built by analogy with a form of AgIn₂Te₃I.", "No moments survive from a start with parallel spins.", "The band gap is direct, at Γ.", "With spin–orbit coupling any gap is at most 0.01 eV."]}, "run_times": {"relaxation_and_ground_state": ["The learned potential PET-MAD, first guess at the structure, which DFT may not use (7 atoms): 9 s on 4 vCPUs (AMD EPYC).", "Our DFT code, r²SCAN+rVV10 single point, 5 runs (7 atoms): from 22 s (60 k-points, light settings) to 2.0 min (36 k-points, spin-polarised) on 4 vCPUs (Intel Xeon), summing to 5.4 min.", "Our DFT code, r²SCAN+rVV10 relaxation, 2 runs (7 atoms): 2.3 min (128 k-points, 6 steps) and 7.9 min (80 k-points, 20 steps) on 16 vCPUs (Intel Xeon).", "Our DFT code, r²SCAN+rVV10 single point with band energies (7 atoms, 96 k-points, bands at 141 k-points): 62 s on 16 vCPUs (Intel Xeon).", "Our DFT code, r²SCAN+rVV10 single point with band energies, 3 runs (7 atoms, 96 k-points): from 51 s (bands at 11 k-points) to 52 s (bands at 5 k-points) on 4 vCPUs (Intel Xeon), summing to 2.6 min.", "Our DFT code, r²SCAN+rVV10+SOC single point with band energies, 2 runs (7 atoms, 60 k-points): 96 s (bands at 10 k-points) and 12 min (with a search for the band edges over many further k-points) on 16 vCPUs (Intel Xeon).", "Our DFT code, r²SCAN+rVV10+SOC single point with density of states (7 atoms, 80 k-points, 640-point k-mesh for the density of states): 4.8 min on 16 vCPUs (Intel Xeon).", "Together these used 8.5 vCPU-hours."]}}